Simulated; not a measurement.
{"material": "TiN(001) on SiO₂(0001) (quartz structure)", "family": "metal films on oxides and halides", "design": {"metal": "TiN(001)", "substrate": "SiO2(0001)"}, "interface": "TiN(001) on SiO₂(0001) (quartz structure)", "metal_structure": "rock salt", "model": "A clean film on a clean face, at 0 K. It is strained to a common cell with at least six of its atoms to a layer, and never to a smaller one or a multiple of that, even where the two lattices match, so it usually meets the face at many different sites. The work of adhesion is the work to part them, or twice the metal's surface energy if that is less. The contact angle follows from it by the Young–Dupré equation.", "method": "r²SCAN+rVV10 with PAW at 450 eV, in the DFT code. The learned potential PET-MAD searched for the face's reconstruction and the film's placing, and DFT relaxed the lowest that it found, with the ceramic's lower half held and the film's outer layers rigid. There is no dipole correction. Each material's crystal and surface energy, and an insulator's band edges, were calculated once beforehand, and aren't among this design's timed runs.", "check_against_measurements": {"summary": "The work of adhesion was compared with published wetting, mostly read at second hand (Harding 1970, Ogino 1973, Li 1992, Gladkikh 2015, and others). Nearly all is of liquid drops, whose works were divided by 0.78, the median ratio of the liquids' measured tensions to the calculated surface energies. On 46 pairs, changes were 0.73 J/m² off, against 0.84 for predicting none, but changes of substrate alone were no better than predicting none, and Fe, Co and Ni on silica came out about 1 J/m² too low. So the least change is supported only for a change of metal. A single contact angle, fitted to all pairs, does better, at 0.60. Pairs that reacted in the laboratory were left out, though some are allowed here, such as Ti on MgO. The angle was not scored, and the height and the barrier are unchecked. Three pairs that were found later, on Y₂O₃ and BaTiO₃, were missed by 0.4 to 0.6 J/m², and leave those figures nearly as they are. Only 16 of the listed crystals were compared, so the rest are unchecked, as are films of Sb, Bi and compounds.", "properties": {"work of adhesion": {"bar": "missed, with an error in a change of 0.73 J/m² where at most 0.45 was allowed, and 73% of signs right where 80% were needed", "least_change_taken_as_resolved": "0.8 J/m²"}}, "failed": {"a work of adhesion's change between two substrates": "an error in a change of 0.68 J/m², against a bar of 0.45 and 0.60 for predicting no change"}}, "warnings": ["A barrier below about 1 eV may be no barrier at all, since r²SCAN's Fermi level stops near its own conduction edge, which lies up to 0.8 eV below HSE06's.", "The film is perfectly ordered, and none of its elements is let gather at a face. Its contact angle is only formal."], "work_of_adhesion_J_per_m2": 0.35, "work_to_part_J_per_m2": 0.35, "work_to_part_before_sides_relax_J_per_m2": 0.36, "work_to_part_by_PET_MAD_J_per_m2": 0.31, "given_back_as_sides_relax_J_per_m2": {"film": 0.0, "ceramic": 0.01}, "contact_angle_degrees": 144, "metal_surface_energy_J_per_m2": 1.78, "ceramic_surface_energy_mean_of_both_faces_J_per_m2": 0.79, "first_layer_above_highest_ceramic_atom_angstrom": 2.95, "first_layer_to_nearest_ceramic_atom": {"N–O": {"least_angstrom": 3.06, "mean_angstrom": 3.25, "film_atoms": 12, "film_atoms_near_the_least": 11, "near_means_within_angstrom": 0.35}, "N–Si": {"least_angstrom": 3.59, "mean_angstrom": 3.9, "film_atoms": 12, "film_atoms_near_the_least": 7, "near_means_within_angstrom": 0.35}, "Ti–O": {"least_angstrom": 3.03, "mean_angstrom": 3.37, "film_atoms": 12, "film_atoms_near_the_least": 7, "near_means_within_angstrom": 0.35}, "Ti–Si": {"least_angstrom": 3.89, "mean_angstrom": 4.09, "film_atoms": 12, "film_atoms_near_the_least": 9, "near_means_within_angstrom": 0.35}}, "in_the_top_angstrom_of_a_cell_of_the_bare_face": "3 O and 2 Si", "area_angstrom2": 102.8, "film_principal_strains": [-0.0012, -0.0389], "angle_as_laid_between_film_shortest_in_plane_bond_and_face_shortest_repeat_degrees": 0.0, "k_mesh": [3, 2, 1], "electron_barrier_with_HSE06_edges_eV": 0.71, "ceramic_HSE06_gap_on_its_mesh_eV": 7.9, "barrier_range_over_the_middle_atoms_eV": 0.17, "barrier_definition": "The bulk's HSE06 conduction edge, lined up on the electrostatic potential at the slab's middle atoms, less the slab's r²SCAN+rVV10 Fermi level. The range is the span of those atoms' line-ups. That span is between single sites of a thin, relaxed slab, and isn't the mean's error. In 173 test designs the innermost atoms alone moved the mean by at most about 0.25 eV.", "bulk_HSE06_and_r2SCAN_edges_seconds_on_16_CPUs": 21, "structure_relaxed_by_PET_MAD": {"cell_angstrom": [[-7.309, 4.22, 0.0], [-2.436, -12.66, 0.0], [0.0, 0.0, 34.062]], "elements": ["O", "O", "O", "O", "O", "Si", "Si", "Si", "Si", "Si", "O", "O", "O", "O", "O", "O", "O", "O", "O", "O", "Si", "Si", "Si", "Si", "Si", "O", "O", "O", "O", "O", "O", "O", "O", "O", "O", "Si", "Si", "Si", "Si", "Si", "O", "O", "O", "O", "O", "O", "O", "O", "O", "O", "Si", "Si", "Si", "Si", "Si", "O", "O", "O", "O", "O", "O", "O", "O", "O", "O", "Si", "Si", "Si", "Si", "Si", "O", "O", "O", "O", "O", "O", "O", "O", "O", "O", "Si", "Si", "Si", "Si", "Si", "O", "O", "O", "O", "O", "O", "O", "O", "O", "O", "Si", "Si", "Si", "Si", "Si", "O", "O", "O", "O", "O", "O", "O", "O", "O", "O", "Si", "Si", "Si", "Si", "Si", "O", "O", "O", "O", "O", "O", "O", "O", "O", "O", "Si", "Si", "Si", "Si", "Si", "O", "O", "O", "O", "O", "Ti", "Ti", "Ti", "Ti", "Ti", "Ti", "Ti", "Ti", "Ti", "Ti", "Ti", "Ti", "N", "N", "N", "N", "N", "N", "N", "N", "N", "N", "N", "N", "Ti", "Ti", "Ti", "Ti", "Ti", "Ti", "Ti", "Ti", "Ti", "Ti", "Ti", "Ti", "N", "N", "N", "N", "N", "N", "N", "N", "N", "N", "N", "N", "Ti", "Ti", "Ti", "Ti", "Ti", "Ti", "Ti", "Ti", "Ti", "Ti", "Ti", "Ti", "N", "N", "N", "N", "N", "N", "N", "N", "N", "N", "N", "N", "Ti", "Ti", "Ti", "Ti", "Ti", "Ti", "Ti", "Ti", "Ti", "Ti", "Ti", "Ti", "N", "N", "N", "N", "N", "N", "N", "N", "N", "N", "N", "N"], "positions_angstrom": [[-5.462, -10.373, 5.584], [-3.026, -6.153, 5.584], [-7.899, -6.153, 5.584], [-0.59, -1.933, 5.584], [-5.462, -1.933, 5.584], [-6.052, -8.987, 6.124], [-3.616, -4.767, 6.124], [-8.488, -4.767, 6.124], [-1.179, -0.547, 6.124], [-6.052, -0.547, 6.124], [-2.652, -11.983, 5.731], [-7.525, -3.543, 5.731], [-5.089, -7.763, 5.731], [-5.089, 0.677, 5.731], [-2.652, -3.543, 5.731], [-7.515, -8.72, 5.5], [-5.078, -4.5, 5.5], [-2.642, -8.72, 5.5], [-2.642, -0.28, 5.5], [-7.515, -0.28, 5.5], [-8.427, -7.563, 6.151], [-5.991, -3.343, 6.151], [-3.554, -7.563, 6.151], [-3.554, 0.877, 6.151], [-1.118, -3.343, 6.151], [-8.633, -4.883, 7.738], [-6.196, -0.663, 7.738], [-3.76, -4.883, 7.738], [-6.196, -9.103, 7.738], [-1.324, -0.663, 7.738], [-8.295, -7.615, 7.778], [-5.859, -3.395, 7.778], [-3.422, -7.615, 7.778], [-3.422, 0.825, 7.778], [-0.986, -3.395, 7.778], [-7.375, -8.571, 8.711], [-4.939, -4.352, 8.711], [-2.503, -8.571, 8.711], [-2.503, -0.132, 8.711], [-7.375, -0.132, 8.711], [-3.466, -9.734, 9.27], [-8.338, -1.294, 9.27], [-5.902, -5.514, 9.27], [-5.902, 2.926, 9.27], [-3.466, -1.294, 9.27], [-6.67, -7.883, 9.984], [-4.233, -3.663, 9.984], [-1.797, -7.883, 9.984], [-1.797, 0.557, 9.984], [-6.67, 0.557, 9.984], [-6.011, -6.518, 10.525], [-3.574, -2.298, 10.525], [-8.447, -2.298, 10.525], [-3.574, -10.738, 10.525], [-6.011, 1.922, 10.525], [-9.405, -6.737, 11.128], [-6.968, -2.517, 11.128], [-4.532, -6.737, 11.128], [-4.532, 1.703, 11.128], [-2.095, -2.517, 11.128], [-6.96, -5.953, 11.708], [-4.524, -1.733, 11.708], [-2.087, -5.953, 11.708], [-4.524, -10.173, 11.708], [-6.96, 2.487, 11.708], [-8.44, -6.179, 12.306], [-6.004, -1.959, 12.306], [-3.567, -6.179, 12.306], [-6.004, -10.398, 12.306], [-1.131, -1.959, 12.306], [-8.945, -4.793, 12.98], [-6.502, -0.562, 12.956], [-4.059, -4.772, 12.938], [-6.491, -8.989, 12.932], [-1.633, -0.568, 12.972], [-8.436, -7.291, 13.494], [-5.994, -3.068, 13.501], [-3.551, -7.285, 13.508], [-3.552, 1.154, 13.508], [-1.12, -3.068, 13.501], [-7.497, -8.458, 14.064], [-5.056, -4.236, 14.077], [-2.618, -8.443, 14.12], [-2.616, -0.006, 14.114], [-7.494, -0.008, 14.092], [-3.472, -9.667, 14.75], [-8.359, -1.24, 14.683], [-5.907, -5.496, 14.632], [-5.922, 2.948, 14.604], [-3.463, -1.248, 14.725], [-6.72, -7.877, 15.369], [-4.272, -3.65, 15.376], [-1.829, -7.827, 15.406], [-1.83, 0.606, 15.403], [-6.708, 0.588, 15.388], [-6.179, -6.458, 15.874], [-3.741, -2.249, 15.938], [-1.305, -6.412, 15.935], [-3.74, -10.655, 15.974], [-6.174, 2.017, 15.871], [-2.489, -10.99, 16.973], [-7.346, -2.491, 16.918], [-4.891, -6.786, 16.83], [-4.88, 1.728, 16.827], [-2.48, -2.6, 16.922], [-7.234, -5.688, 16.856], [-4.799, -1.53, 16.952], [-2.334, -5.659, 16.952], [-4.776, -9.937, 17.011], [-7.211, 2.805, 16.858], [-2.344, -11.067, 18.578], [-7.226, -2.63, 18.518], [-4.795, -6.854, 18.437], [-4.789, 1.597, 18.429], [-2.348, -2.633, 18.529], [-3.761, -10.774, 19.33], [-1.372, -6.629, 19.223], [-6.257, -6.649, 19.081], [-6.262, 1.777, 19.075], [-3.765, -2.337, 19.247], [-9.088, -8.297, 18.985], [-6.627, -4.071, 18.891], [-4.23, -8.253, 19.0], [-4.206, 0.177, 18.892], [-1.814, -4.063, 19.054], [-7.2, 2.942, 18.456], [-7.201, -5.506, 18.45], [-4.77, -9.719, 18.603], [-4.767, -1.285, 18.539], [-2.343, -5.503, 18.55], [-6.279, -9.942, 19.115], [-3.858, -5.691, 19.045], [-8.652, -5.702, 19.121], [-1.368, -1.465, 19.048], [-6.238, -1.519, 19.163], [-10.904, -6.315, 22.248], [-8.066, -5.604, 22.274], [-10.092, -9.121, 22.291], [-7.244, -8.418, 22.286], [-11.707, -3.499, 22.284], [-12.114, -12.636, 22.288], [-9.272, -11.931, 22.279], [-13.741, -7.013, 22.29], [-11.305, -15.45, 22.253], [-8.465, -14.744, 22.276], [-12.933, -9.83, 22.279], [-14.959, -13.343, 22.287], [-9.887, -4.549, 22.103], [-9.478, -16.505, 22.095], [-9.072, -7.364, 22.105], [-6.229, -6.659, 22.125], [-13.132, -14.394, 22.111], [-11.103, -10.879, 22.113], [-8.259, -10.172, 22.12], [-12.728, -5.25, 22.112], [-10.29, -13.687, 22.117], [-7.447, -12.988, 22.103], [-11.919, -8.071, 22.109], [-13.947, -11.588, 22.128], [-12.722, -5.257, 24.325], [-9.887, -4.552, 24.314], [-11.917, -8.064, 24.323], [-9.081, -7.358, 24.322], [-6.234, -6.659, 24.326], [-13.95, -11.582, 24.328], [-11.106, -10.88, 24.328], [-8.264, -10.177, 24.329], [-13.129, -14.401, 24.323], [-10.293, -13.697, 24.322], [-7.452, -12.992, 24.325], [-9.488, -16.504, 24.317], [-10.901, -6.309, 24.29], [-8.059, -5.605, 24.295], [-10.09, -9.121, 24.3], [-7.247, -8.418, 24.296], [-11.713, -3.496, 24.299], [-12.119, -12.639, 24.302], [-9.277, -11.936, 24.294], [-13.744, -7.013, 24.299], [-11.308, -15.453, 24.288], [-8.466, -14.749, 24.297], [-12.931, -9.824, 24.297], [-14.962, -13.342, 24.295], [-10.901, -6.308, 26.45], [-8.058, -5.604, 26.45], [-10.089, -9.121, 26.45], [-7.246, -8.418, 26.45], [-11.713, -3.494, 26.45], [-12.119, -12.638, 26.45], [-9.276, -11.934, 26.45], [-13.743, -7.011, 26.45], [-11.307, -15.451, 26.45], [-8.464, -14.748, 26.45], [-12.931, -9.824, 26.45], [-14.961, -13.341, 26.45], [-9.886, -4.549, 26.45], [-9.48, -16.506, 26.45], [-9.073, -7.363, 26.45], [-6.231, -6.659, 26.45], [-13.134, -14.396, 26.45], [-11.104, -10.879, 26.45], [-8.261, -10.176, 26.45], [-12.728, -5.253, 26.45], [-10.292, -13.693, 26.45], [-7.449, -12.989, 26.45], [-11.916, -8.066, 26.45], [-13.946, -11.583, 26.45], [-12.728, -5.253, 28.562], [-9.886, -4.549, 28.562], [-11.916, -8.066, 28.562], [-9.073, -7.363, 28.562], [-6.231, -6.659, 28.562], [-13.946, -11.583, 28.562], [-11.104, -10.879, 28.562], [-8.261, -10.176, 28.562], [-13.134, -14.396, 28.562], [-10.292, -13.693, 28.562], [-7.449, -12.989, 28.562], [-9.48, -16.506, 28.562], [-10.901, -6.308, 28.562], [-8.058, -5.604, 28.562], [-10.089, -9.121, 28.562], [-7.246, -8.418, 28.562], [-11.713, -3.494, 28.562], [-12.119, -12.638, 28.562], [-9.276, -11.934, 28.562], [-13.743, -7.011, 28.562], [-11.307, -15.451, 28.562], [-8.464, -14.748, 28.562], [-12.931, -9.824, 28.562], [-14.961, -13.341, 28.562]]}, "structure_relaxed_by_DFT": {"cell_angstrom": [[-7.309, 4.22, 0.0], [-2.436, -12.66, 0.0], [0.0, 0.0, 34.062]], "elements": ["O", "O", "O", "O", "O", "Si", "Si", "Si", "Si", "Si", "O", "O", "O", "O", "O", "O", "O", "O", "O", "O", "Si", "Si", "Si", "Si", "Si", "O", "O", "O", "O", "O", "O", "O", "O", "O", "O", "Si", "Si", "Si", "Si", "Si", "O", "O", "O", "O", "O", "O", "O", "O", "O", "O", "Si", "Si", "Si", "Si", "Si", "O", "O", "O", "O", "O", "O", "O", "O", "O", "O", "Si", "Si", "Si", "Si", "Si", "O", "O", "O", "O", "O", "O", "O", "O", "O", "O", "Si", "Si", "Si", "Si", "Si", "O", "O", "O", "O", "O", "O", "O", "O", "O", "O", "Si", "Si", "Si", "Si", "Si", "O", "O", "O", "O", "O", "O", "O", "O", "O", "O", "Si", "Si", "Si", "Si", "Si", "O", "O", "O", "O", "O", "O", "O", "O", "O", "O", "Si", "Si", "Si", "Si", "Si", "O", "O", "O", "O", "O", "Ti", "Ti", "Ti", "Ti", "Ti", "Ti", "Ti", "Ti", "Ti", "Ti", "Ti", "Ti", "N", "N", "N", "N", "N", "N", "N", "N", "N", "N", "N", "N", "Ti", "Ti", "Ti", "Ti", "Ti", "Ti", "Ti", "Ti", "Ti", "Ti", "Ti", "Ti", "N", "N", "N", "N", "N", "N", "N", "N", "N", "N", "N", "N", "Ti", "Ti", "Ti", "Ti", "Ti", "Ti", "Ti", "Ti", "Ti", "Ti", "Ti", "Ti", "N", "N", "N", "N", "N", "N", "N", "N", "N", "N", "N", "N", "Ti", "Ti", "Ti", "Ti", "Ti", "Ti", "Ti", "Ti", "Ti", "Ti", "Ti", "Ti", "N", "N", "N", "N", "N", "N", "N", "N", "N", "N", "N", "N"], "positions_angstrom": [[-5.462, -10.373, 5.584], [-3.026, -6.153, 5.584], [-7.899, -6.153, 5.584], [-0.59, -1.933, 5.584], [-5.462, -1.933, 5.584], [-6.052, -8.987, 6.124], [-3.616, -4.767, 6.124], [-8.488, -4.767, 6.124], [-1.179, -0.547, 6.124], [-6.052, -0.547, 6.124], [-2.652, -11.983, 5.731], [-7.525, -3.543, 5.731], [-5.089, -7.763, 5.731], [-5.089, 0.677, 5.731], [-2.652, -3.543, 5.731], [-7.515, -8.72, 5.5], [-5.078, -4.5, 5.5], [-2.642, -8.72, 5.5], [-2.642, -0.28, 5.5], [-7.515, -0.28, 5.5], [-8.427, -7.563, 6.151], [-5.991, -3.343, 6.151], [-3.554, -7.563, 6.151], [-3.554, 0.877, 6.151], [-1.118, -3.343, 6.151], [-8.633, -4.883, 7.738], [-6.196, -0.663, 7.738], [-3.76, -4.883, 7.738], [-6.196, -9.103, 7.738], [-1.324, -0.663, 7.738], [-8.295, -7.615, 7.778], [-5.859, -3.395, 7.778], [-3.422, -7.615, 7.778], [-3.422, 0.825, 7.778], [-0.986, -3.395, 7.778], [-7.375, -8.571, 8.711], [-4.939, -4.352, 8.711], [-2.503, -8.571, 8.711], [-2.503, -0.132, 8.711], [-7.375, -0.132, 8.711], [-3.466, -9.734, 9.27], [-8.338, -1.294, 9.27], [-5.902, -5.514, 9.27], [-5.902, 2.926, 9.27], [-3.466, -1.294, 9.27], [-6.67, -7.883, 9.984], [-4.233, -3.663, 9.984], [-1.797, -7.883, 9.984], [-1.797, 0.557, 9.984], [-6.67, 0.557, 9.984], [-6.011, -6.518, 10.525], [-3.574, -2.298, 10.525], [-8.447, -2.298, 10.525], [-3.574, -10.738, 10.525], [-6.011, 1.922, 10.525], [-9.405, -6.737, 11.128], [-6.968, -2.517, 11.128], [-4.532, -6.737, 11.128], [-4.532, 1.703, 11.128], [-2.095, -2.517, 11.128], [-6.96, -5.953, 11.708], [-4.524, -1.733, 11.708], [-2.087, -5.953, 11.708], [-4.524, -10.173, 11.708], [-6.96, 2.487, 11.708], [-8.44, -6.179, 12.306], [-6.004, -1.959, 12.306], [-3.567, -6.179, 12.306], [-6.004, -10.398, 12.306], [-1.131, -1.959, 12.306], [-8.945, -4.786, 12.952], [-6.501, -0.557, 12.934], [-4.061, -4.771, 12.924], [-6.494, -8.987, 12.916], [-1.632, -0.562, 12.946], [-8.437, -7.308, 13.467], [-5.997, -3.086, 13.471], [-3.555, -7.303, 13.477], [-3.555, 1.138, 13.478], [-1.124, -3.087, 13.47], [-7.496, -8.463, 14.074], [-5.058, -4.242, 14.086], [-2.62, -8.452, 14.117], [-2.618, -0.014, 14.112], [-7.495, -0.017, 14.094], [-3.468, -9.693, 14.697], [-8.346, -1.267, 14.645], [-5.903, -5.509, 14.61], [-5.91, 2.93, 14.587], [-3.463, -1.267, 14.676], [-6.712, -7.864, 15.348], [-4.269, -3.636, 15.354], [-1.824, -7.829, 15.374], [-1.825, 0.607, 15.372], [-6.704, 0.593, 15.36], [-6.169, -6.449, 15.889], [-3.733, -2.234, 15.936], [-1.291, -6.417, 15.933], [-3.73, -10.653, 15.965], [-6.164, 2.015, 15.885], [-2.464, -10.99, 16.92], [-7.322, -2.513, 16.878], [-4.875, -6.781, 16.813], [-4.866, 1.708, 16.809], [-2.456, -2.582, 16.878], [-7.223, -5.673, 16.845], [-4.789, -1.492, 16.914], [-2.327, -5.65, 16.911], [-4.772, -9.914, 16.958], [-7.203, 2.808, 16.841], [-2.333, -11.065, 18.546], [-7.212, -2.628, 18.5], [-4.778, -6.847, 18.439], [-4.777, 1.598, 18.432], [-2.334, -2.626, 18.504], [-3.778, -10.817, 19.235], [-1.372, -6.646, 19.153], [-6.251, -6.66, 19.054], [-6.261, 1.764, 19.041], [-3.779, -2.381, 19.17], [-9.045, -8.287, 18.924], [-6.595, -4.062, 18.86], [-4.188, -8.255, 18.934], [-4.169, 0.179, 18.859], [-1.76, -4.054, 18.97], [-7.19, 2.948, 18.457], [-7.19, -5.498, 18.458], [-4.762, -9.714, 18.572], [-4.757, -1.277, 18.524], [-2.328, -5.495, 18.528], [-6.28, -9.905, 19.054], [-3.848, -5.661, 18.999], [-8.666, -5.672, 19.061], [-1.376, -1.434, 19.0], [-6.247, -1.478, 19.092], [-10.905, -6.314, 22.251], [-8.067, -5.603, 22.259], [-10.095, -9.121, 22.272], [-7.247, -8.417, 22.26], [-11.71, -3.498, 22.266], [-12.118, -12.637, 22.27], [-9.276, -11.931, 22.258], [-13.742, -7.012, 22.269], [-11.308, -15.45, 22.248], [-8.467, -14.744, 22.261], [-12.934, -9.828, 22.266], [-14.961, -13.341, 22.264], [-9.889, -4.551, 22.103], [-9.481, -16.506, 22.085], [-9.077, -7.364, 22.09], [-6.231, -6.659, 22.114], [-13.134, -14.396, 22.099], [-11.106, -10.88, 22.098], [-8.261, -10.173, 22.105], [-12.727, -5.253, 22.094], [-10.293, -13.69, 22.107], [-7.45, -12.99, 22.088], [-11.92, -8.07, 22.11], [-13.948, -11.586, 22.123], [-12.727, -5.254, 24.286], [-9.886, -4.551, 24.285], [-11.917, -8.066, 24.291], [-9.076, -7.361, 24.284], [-6.234, -6.659, 24.289], [-13.95, -11.583, 24.294], [-11.104, -10.881, 24.289], [-8.262, -10.176, 24.289], [-13.132, -14.398, 24.286], [-10.292, -13.694, 24.288], [-7.452, -12.99, 24.284], [-9.484, -16.505, 24.279], [-10.902, -6.308, 24.282], [-8.06, -5.604, 24.282], [-10.09, -9.121, 24.286], [-7.247, -8.418, 24.28], [-11.714, -3.495, 24.283], [-12.12, -12.639, 24.286], [-9.278, -11.935, 24.28], [-13.744, -7.012, 24.285], [-11.308, -15.452, 24.278], [-8.466, -14.748, 24.283], [-12.933, -9.825, 24.285], [-14.963, -13.342, 24.281], [-10.902, -6.308, 26.429], [-8.06, -5.605, 26.429], [-10.09, -9.122, 26.429], [-7.248, -8.418, 26.429], [-11.714, -3.495, 26.429], [-12.12, -12.638, 26.429], [-9.278, -11.935, 26.429], [-13.745, -7.012, 26.429], [-11.308, -15.452, 26.429], [-8.466, -14.748, 26.429], [-12.932, -9.825, 26.429], [-14.963, -13.342, 26.429], [-9.887, -4.55, 26.429], [-9.481, -16.507, 26.429], [-9.075, -7.363, 26.429], [-6.232, -6.66, 26.429], [-13.136, -14.397, 26.429], [-11.105, -10.88, 26.429], [-8.263, -10.177, 26.429], [-12.729, -5.254, 26.429], [-10.293, -13.693, 26.429], [-7.451, -12.99, 26.429], [-11.917, -8.067, 26.429], [-13.948, -11.583, 26.429], [-12.729, -5.254, 28.541], [-9.887, -4.55, 28.541], [-11.917, -8.067, 28.541], [-9.075, -7.363, 28.541], [-6.232, -6.66, 28.541], [-13.948, -11.583, 28.541], [-11.105, -10.88, 28.541], [-8.263, -10.177, 28.541], [-13.136, -14.397, 28.541], [-10.293, -13.693, 28.541], [-7.451, -12.99, 28.541], [-9.481, -16.507, 28.541], [-10.902, -6.308, 28.541], [-8.06, -5.605, 28.541], [-10.09, -9.122, 28.541], [-7.248, -8.418, 28.541], [-11.714, -3.495, 28.541], [-12.12, -12.638, 28.541], [-9.278, -11.935, 28.541], [-13.745, -7.012, 28.541], [-11.308, -15.452, 28.541], [-8.466, -14.748, 28.541], [-12.932, -9.825, 28.541], [-14.963, -13.342, 28.541]]}, "run_times": ["search of a film's placings with PET-MAD (231 atoms): 192 s on 16 vCPUs (AMD EPYC).", "r²SCAN+rVV10 relaxation of a slab, 5 runs (96 to 231 atoms): 68 to 605 s each on 16 vCPUs (AMD EPYC, Intel Xeon).", "r²SCAN+rVV10 levels of a slab (231 atoms): 122 s on 16 vCPUs (AMD EPYC)."]}